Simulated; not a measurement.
{"formula": "AlN", "space_group": "P6_3mc", "property": "the electronic and static permittivities, Born charges and optical vibrations at Γ", "method": {"name": "the dielectric response, starting from the crystal as relaxed in PBE+D3", "program": "our DFT code", "run_in": "PBE+D3", "as_run": ["Our DFT code calculated the response to a field and the vibrations at Γ by perturbation theory in PBE+D3, for the relaxed crystal."], "by_quantity": ["birefringence: PBE+D3, of the electrons alone, at long wavelengths; in size", "refractive index: PBE+D3, of the electrons alone, at long wavelengths"], "in_general": "Perturbation theory gives the electronic permittivity and, except in most magnets, the Born charges. Where it can't take the ground state's functional, another stands in. Harmonic vibrations give the ions' part. Against measurements, r²SCAN's electronic permittivity was typically 5% off (HSE06's 2%), at worst 31% high or 66% low, and the top frequency 3%. Across 120 crystals, r²SCAN's static permittivity was typically 4% off below 20, and 21% above. Our DFT code gives the electrons' response and force constants. A repeat uses VASP. Our own scripts take slopes where runs give only forces or Berry phases, impose symmetry and sum rules, find the modes, and apply Gonze and Lee's formulas."}, "notes": ["Our DFT code calculated the response to a field and the vibrations at Γ by perturbation theory in PBE+D3, for the relaxed crystal."], "values": {"electronic_permittivity": 4.51, "static_permittivity": 8.6, "refractive_index": 2.123, "birefringence": 0.052, "lowest_optical_vibration_at_Γ_in_cm⁻¹": 236, "highest_vibration_at_Γ_without_the_longitudinal_shift_in_cm⁻¹": 722, "highest_vibration_at_Γ_with_the_longitudinal_shift_in_cm⁻¹": 903}, "structure": {"cell": {"a": 3.109, "c": 4.979}, "sites": [["Al", "2b", "1/3", "2/3", 0], ["N", "2b", "1/3", "2/3", 0.3818]], "relaxed_in": "PBE+D3", "starting_structure": "a measured one from the Crystallography Open Database"}, "notes_on_the_results": {"notes": ["Electronic permittivity ε∞, with the ions held: 4.43 in the plane of a and b and 4.66 along c, with a mean of 4.51. Well below the gap and above the vibrations, the mean gives a refractive index of 2.123, and the birefringence is 0.052, with the higher index for a field along c.", "Born charges in e, as means over directions: Al +2.58, N −2.58. For a shift and a field along c they are +2.69 and −2.69.", "Static permittivity, with the ions free and the cell held: 8.09 in the plane of a and b and 9.59 along c, with a mean of 8.59. Of the 4.08 that the ions add to the mean, 2.44 comes from the vibration at 668 cm⁻¹ (kinetic energy 66% N and 34% Al) and 1.65 from that at 612 cm⁻¹ (66% N and 34% Al). The polar vibrations' mean frequency, weighted by what each adds and taken over inverse squares, is 644 cm⁻¹.", "Optical vibrations at Γ, without the longitudinal shift, in cm⁻¹: 236 (×2), 547, 612*, 658 (×2), 668* (×2), 722. Those marked * are infrared-active. The lowest one's kinetic energy is 71% Al and 29% N, and the highest one's 100% N. With the field that a long polar wave brings, the highest frequency in any direction is 903 cm⁻¹, and that vibration's kinetic energy is 66% N and 34% Al."]}, "run_times": {"this_calculation": ["Our DFT code, PBE+D3 DFPT Γ-point phonons, permittivity and Born charges with their ground state (4 atoms, 320 k-points, 384-point k-mesh for the field's response in a reduced basis): 13 s on 4 vCPUs (Intel Xeon)."]}}